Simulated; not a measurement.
{"formula": "Fe2WSi", "space_group": "P4/mmm", "property": "relaxed structure and formation energy", "method": {"name": "r²SCAN", "program": "dft", "known_error": "On magnetic metals in our tests, it missed measured formation enthalpies by 0.08 eV per atom and volumes by 2% on average. Its competing phases and elements may have used any of our builds. Put on one zero, their energies agreed within 0.13 meV per atom in nine of ten, but about one magnetic run in fifty ended in another state."}, "notes": ["A learned potential took the relaxation's first steps, and DFT finished it. No distortion of lower symmetry was looked for, except any that an order of spins or orbitals brings, so the crystal may be unstable against one.", "The values with spin–orbit coupling rest on a further run, with no atom moved and the spins started along c. All the others leave it out.", "The hull is built from a list of measured and predicted phases of these elements, in the same method. Most of those were relaxed by a learned potential and then loosely by DFT, which in a few left the potential's cell as it was.", "In our tests the cohesive energies of 22 transition metals missed by 0.4 eV per atom on average, and a compound carries its elements' errors in proportion.", "The states at the Fermi level are averaged over about 0.1 eV.", "Our list of phases has no other structure of this formula, so none was compared.", "r²SCAN puts the magnetic metals Cr, Fe and Co too low in energy beside many of their compounds, so one that has been made can seem unstable, most of all where that element is among its competing phases. In our tests, the formation energies of CoSb, Co₂P, Zr₂Co, HfCo₂, FeGe, FeSi and Cr₃Si lay about 0.1 to 0.2 eV per atom above measured ones, but those of Pt's alloys with Cr or Fe (CrPt₃, FePt, FePt₃ and Fe₃Pt) lay about as far below.", "r²SCAN can give a metal moments that are too large, or that the real one lacks, and can choose the wrong order."], "structure": {"cell": {"a": 2.904, "c": 5.847}, "sites": [["Fe", "2g", 0, 0, 0.2719], ["W", "1c", 0.5, 0.5, 0], ["Si", "1d", 0.5, 0.5, 0.5]], "relaxed_in": "r²SCAN", "before_relaxation": {"source": "a calculated one from the Alexandria database", "space_group": "P4/mmm", "cell": {"a": 2.751, "c": 6.263}, "sites": [["Fe", "2g", 0, 0, 0.2844], ["W", "1c", 0.5, 0.5, 0], ["Si", "1d", 0.5, 0.5, 0.5]]}}, "values": {"formation_energy_eV_per_atom": -0.045, "energy_above_hull_meV_per_atom": 163, "cohesive_energy_eV_per_atom": 5.54, "band_gap_eV": 0.0, "states_at_fermi_level_per_eV_per_atom": 0.25, "unenhanced_sommerfeld_coefficient_mJ_per_K2_per_mol_of_atoms": 0.59, "density_g_per_cm3": 10.9, "volume_Å3_per_atom": 12.33, "magnetic_order": "antiferromagnetic", "kind_of_order_is_decided_in_this_method": true, "net_moment_μB_per_formula_unit": 0.0, "formation_energy_with_spin_orbit_eV_per_atom": -0.038, "band_gap_with_spin_orbit_eV": 0.0, "states_at_fermi_level_with_spin_orbit_per_eV_per_atom": 0.25, "dimensions_of_bonding": 3, "is_polar": false, "nearest_neighbours_Å": {"Fe–Si": 2.45, "Fe–W": 2.6}, "neighbours": {"Fe": "4 Si at 2.45 Å, 4 W at 2.60 Å and 5 Fe (1 at 2.67 and 4 at 2.90 Å)", "W": "8 Fe at 2.60 Å, 4 W at 2.90 Å and 2 Si at 2.92 Å", "Si": "8 Fe at 2.45 Å, 4 Si at 2.90 Å and 2 W at 2.92 Å"}, "lowest_mixture_of_other_formulas": [{"formula": "W2Fe3Si", "space_group": "P6_3/mmc", "share_of_atoms": 0.375, "formation_energy_eV_per_atom": -0.153, "structure_is_from": "Alexandria"}, {"formula": "WFeSi", "space_group": "Cmcm", "share_of_atoms": 0.375, "formation_energy_eV_per_atom": -0.259, "structure_is_from": "our own calculations"}, {"formula": "Fe3Si", "space_group": "Pm-3n", "share_of_atoms": 0.25, "formation_energy_eV_per_atom": -0.217, "structure_is_from": "our own calculations"}], "energy_above_that_mixture_meV_per_atom": 163}, "notes_on_the_results": {"notes": ["The formation energy is relative to ferromagnetic bcc Fe, bcc W and diamond Si.", "The Fe₃Si in the mixture lies 15 meV per atom below a measured form, which is in space group Fm-3m (COD 9015475).", "Its electrons could fill whole bands, but these overlap the next by at least 1.94 eV."]}, "run_times": {"relaxation_and_ground_state": ["The learned potential PET-OMat, first guess at the structure, which DFT may not use (4 atoms): 10 s on 4 vCPUs (AMD EPYC).", "r²SCAN single point, 38 runs: from 5 s (4 atoms, 648 k-points, light settings) to 26 s (8 atoms, 864 k-points, spin-polarised) on 4 vCPUs (AMD EPYC), summing to 7.3 min.", "r²SCAN single point, 2 runs (16 atoms, spin-polarised, light settings): 15 s (256 k-points) and 20 s (384 k-points) on 16 vCPUs (AMD EPYC).", "r²SCAN relaxation, 4 runs (4 atoms): from 10 s (768 k-points, 7 steps) to 23 s (648 k-points, spin-polarised, 8 steps) on 4 vCPUs (AMD EPYC), summing to 70 s.", "r²SCAN relaxation, 8 runs: from 7 s (8 atoms, 400 k-points, spin-polarised, 2 steps) to 18 s (8 atoms, 392 k-points, spin-polarised, 8 steps) on 16 vCPUs (AMD EPYC), summing to 90 s.", "r²SCAN single point with band energies (8 atoms, 864 k-points, bands at 187 k-points, spin-polarised): 13 s on 16 vCPUs (AMD EPYC).", "r²SCAN single point with density of states (8 atoms, 243 k-points, 1,944-point k-mesh for the density of states, spin-polarised): 10 s on 16 vCPUs (AMD EPYC).", "r²SCAN+SOC single point with density of states (8 atoms, 243 k-points, 1,944-point k-mesh for the density of states): 22 s on 16 vCPUs (AMD EPYC).", "Together these used 80 vCPU-minutes."]}}